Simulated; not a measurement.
{"material": "amorphous SiO₂/largely crystalline HfO₂ with an oxide layer of 75% Na and 25% Mo", "family": "dipole layers between amorphous silica and largely crystalline hafnia", "design": {"dopant": "Na", "codopant": "Mo", "share": 25}, "added_cations_1e14_per_cm2": {"Mo": 1.81, "Na": 5.44}, "method": "Learned potentials made this structure. NEP89 quenched the two films, and PET-MAD relaxed them, and then, with every mass set to 25 u, melted the middle of the stack at 5000 K, held it at 3200 K for 4.5 ps, cooled it to 1400 K in 9 ps and then to 100 K, and relaxed it. r²SCAN at 500 eV (PAW, Γ point, dipole correction) then relaxed it for up to 12 steps, towards 0.12 eV/Å. Atoms tagged 0 stayed where the potentials put them, and those tagged 2 moved as one body. The undoped stacks' and crystalline oxides' values were calculated beforehand in the DFT code, with the same PAW files. A threshold shift is the vacuum step of a blank, which is the same stack with a layer of HfO₂, less this stack's.", "check_against_measurements": "This method missed its check: for six elements, differences between mean shifts were 0.32 V off, where 0.25 was allowed and predicting no change gives 0.44. That supports a large change's direction, and not its size. The other quantities are unchecked. No measured shift was compared for Mo. No measured shift was compared for Na.", "limits": "There is no silicon channel, gate metal or fixed charge, and the layer was put at the interface by hand. The potentials have no explicit long-range electrostatics. PET-MAD's energies favour large dipoles more than r²SCAN's do, so it probably exaggerates differences between layers. The slab's free faces can set its gap. The melt's height is fixed by an assumed volume for each oxide, which the added thickness mostly repeats.", "note": "This is one small glass. Its step scatters from glass to glass by 0.6 to 1.2 V, depending on the layer, so only the mean of many is a prediction. A state's shares are as the DFT code divides it among the atoms, and another division would give other shares.", "zero_of_the_shifts": "The blank only adds HfO₂ to HfO₂, which should shift nothing, yet its vacuum step lies 0.26 ± 0.05 V from that of the stack with no layer, for an unknown cause. So the zero of these shifts is unsure by about that much, and those from the blank were mostly more negative than the measured ones.", "threshold_shift_of_all_cells_V": {"mean": -1.388, "standard_error": 0.07, "cells": 127, "mean_from_the_stack_with_no_layer": -1.122}, "r2SCAN": {"vacuum_step_hafnia_less_silica_eV": 0.412, "slab_gap_eV": 2.396, "highest_filled_state_shares": {"O": 0.95, "Si": 0.0, "Hf": 0.05, "Na": 0.0, "Mo": 0.0}, "lowest_empty_state_shares": {"O": 0.41, "Si": 0.01, "Hf": 0.0, "Na": 0.0, "Mo": 0.56}, "threshold_shift_V": -2.318, "largest_force_left_eV_per_angstrom": 0.072, "dopants": {"Mo": {"effective_coordination_number": 4.08, "oxygen_bond_angstrom": 1.792, "share_of_its_oxygens_on_Si": 0.33, "share_of_its_oxygens_on_Hf": 0.44}, "Na": {"effective_coordination_number": 3.8, "oxygen_bond_angstrom": 2.366, "share_of_its_oxygens_on_Si": 0.59, "share_of_its_oxygens_on_Hf": 0.32}}, "Si_O_Si_bridges": 43, "oxygens_on_one_Si": 10, "O_O_bonds": 0}, "structure_from_the_learned_potentials": {"cell_angstrom": [10.5, 10.5, 29.0], "elements": "O O O O O Si O Si O O O O Si O Si O Si O Si O O O O Si O Si Si Si O Si O O O Si O Si Si O Si Si O O Si O O Si O Si O O O O O O O Si Si O O O O Si O O O O O O Si O O Si O Hf O O O O Hf Hf O O Hf O O Hf O O Hf O Hf O O O O O Hf O Hf O O O O O O O Hf O O O Hf Hf Hf O O Hf O Hf Hf O O O Hf Hf Hf O O O O O O Hf Hf Hf O O Hf O O O O O O Hf O Na O Na Mo O O Na O Mo Na O O O Na O Na", "tags": "00010111010101100110000000010110111000000010110111001100010111111011110112222121121122112121222212112222122121122112121222111122211211121111121211111111111111111", "positions_angstrom": [[1.98, 3.914, 7.97], [7.871, 2.614, 8.088], [5.545, 5.747, 6.592], [5.525, 8.796, 10.624], [4.013, 0.08, 6.012], [1.235, 1.324, 12.103], [3.792, 5.272, 10.572], [0.475, 5.807, 11.476], [9.98, 6.447, 5.21], [8.446, 4.055, 12.316], [4.756, 4.007, 8.36], [6.115, 1.11, 11.854], [0.583, 4.335, 8.7], [7.702, 9.421, 9.495], [4.167, 8.924, 11.485], [0.914, 9.46, 8.95], [7.845, 2.907, 6.473], [0.471, 4.992, 12.884], [2.185, 10.359, 9.548], [8.814, 4.104, 5.952], [8.344, 1.584, 5.638], [6.611, 7.559, 8.269], [1.002, 4.284, 5.556], [5.262, 9.753, 6.628], [1.362, 9.98, 6.436], [8.335, 0.04, 6.16], [10.143, 5.045, 6.051], [8.855, 2.511, 12.104], [5.351, 8.254, 6.005], [5.076, 2.465, 14.592], [10.432, 2.252, 11.998], [2.798, 0.661, 8.264], [9.47, 6.373, 11.316], [6.891, 0.608, 13.251], [2.244, 2.413, 12.874], [9.176, 7.733, 5.849], [5.084, 4.227, 6.79], [10.095, 8.07, 7.145], [2.203, 3.553, 6.382], [0.196, 9.522, 7.501], [6.27, 3.27, 6.222], [4.989, 9.603, 8.215], [5.264, 2.451, 11.617], [9.394, 0.018, 7.415], [8.402, 2.111, 10.567], [4.576, 3.987, 9.963], [2.123, 1.965, 6.077], [3.21, 6.11, 11.872], [8.286, 1.487, 13.177], [6.008, 3.652, 10.744], [6.756, 10.362, 6.499], [8.835, 9.25, 5.231], [4.045, 7.455, 12.179], [4.052, 9.999, 12.673], [10.26, 2.956, 8.872], [2.582, 0.539, 6.664], [6.294, 7.138, 6.722], [3.054, 9.296, 10.347], [7.734, 7.048, 6.041], [3.012, 5.19, 13.18], [8.414, 4.657, 9.749], [8.11, 5.303, 11.281], [6.883, 6.207, 11.394], [1.739, 6.786, 11.494], [1.523, 0.932, 10.56], [10.331, 5.324, 7.653], [3.967, 2.545, 10.577], [0.794, 4.908, 10.16], [8.694, 3.122, 9.344], [4.87, 2.993, 13.08], [3.7, 4.014, 5.974], [6.236, 8.944, 9.173], [0.144, 3.092, 14.591], [1.893, 7.494, 22.262], [5.391, 0.812, 23.79], [0.143, 1.125, 21.963], [5.39, 3.619, 23.728], [3.712, 1.687, 15.108], [8.894, 2.244, 22.257], [3.755, 3.696, 19.679], [1.428, 7.62, 20.117], [1.891, 0.812, 23.785], [4.337, 6.687, 18.641], [2.783, 5.442, 19.21], [5.394, 8.872, 23.736], [5.394, 7.496, 22.266], [5.28, 6.109, 17.014], [2.003, 2.633, 20.12], [3.644, 10.16, 23.361], [10.474, 5.014, 18.999], [0.145, 10.162, 23.359], [1.764, 10.356, 20.074], [3.642, 1.126, 21.97], [8.893, 6.059, 23.787], [5.388, 6.058, 23.79], [7.147, 8.904, 21.785], [2.398, 2.041, 16.863], [0.143, 6.378, 21.968], [5.882, 4.118, 17.386], [6.971, 2.42, 17.862], [1.891, 6.058, 23.783], [3.642, 6.379, 21.967], [1.889, 3.619, 23.722], [7.142, 6.38, 21.974], [5.458, 3.708, 15.488], [3.636, 3.648, 21.772], [0.14, 4.908, 23.352], [5.338, 4.847, 19.246], [0.142, 8.899, 21.781], [9.025, 7.815, 20.14], [1.084, 6.587, 18.486], [3.639, 4.908, 23.354], [5.392, 2.244, 22.261], [8.596, 10.3, 19.395], [0.666, 8.736, 17.938], [7.144, 10.162, 23.366], [5.169, 2.103, 20.142], [1.892, 2.244, 22.254], [7.25, 8.656, 19.628], [1.896, 8.87, 23.731], [8.892, 3.62, 23.726], [0.138, 3.65, 21.769], [2.904, 10.475, 14.265], [2.502, 9.193, 17.142], [0.068, 9.333, 19.768], [5.934, 10.246, 19.502], [7.141, 3.653, 21.774], [7.143, 1.129, 21.976], [8.894, 8.871, 23.739], [7.814, 6.968, 15.098], [3.904, 3.176, 17.718], [7.141, 4.909, 23.358], [7.15, 1.41, 19.501], [3.743, 10.405, 19.842], [7.457, 7.878, 17.726], [8.898, 0.813, 23.787], [0.15, 3.202, 19.526], [0.647, 2.503, 17.689], [10.004, 6.637, 16.86], [7.074, 9.585, 13.457], [3.502, 8.964, 15.38], [3.652, 8.902, 21.78], [5.603, 7.493, 20.077], [8.894, 7.498, 22.267], [8.902, 2.36, 20.107], [6.008, 8.66, 15.166], [7.822, 4.864, 17.033], [9.067, 2.848, 16.384], [1.541, 3.82, 13.892], [2.616, 7.07, 17.226], [3.243, 0.584, 17.996], [9.348, 0.191, 9.889], [3.787, 8.75, 18.697], [8.254, 6.593, 16.704], [3.706, 5.975, 15.331], [1.717, 0.303, 15.957], [1.269, 0.048, 13.057], [6.152, 1.258, 14.567], [8.725, 7.143, 9.104], [2.35, 3.998, 15.457], [7.432, 8.198, 11.912]]}, "structure_after_r2SCAN": {"cell_angstrom": [10.5, 10.5, 29.0], "elements": "O O O O O Si O Si O O O O Si O Si O Si O Si O O O O Si O Si Si Si O Si O O O Si O Si Si O Si Si O O Si O O Si O Si O O O O O O O Si Si O O O O Si O O O O O O Si O O Si O Hf O O O O Hf Hf O O Hf O O Hf O O Hf O Hf O O O O O Hf O Hf O O O O O O O Hf O O O Hf Hf Hf O O Hf O Hf Hf O O O Hf Hf Hf O O O O O O Hf Hf Hf O O Hf O O O O O O Hf O Na O Na Mo O O Na O Mo Na O O O Na O Na", "tags": "00010111010101100110000000010110111000000010110111001100010111111011110112222121121122112121222212112222122121122112121222111122211211121111121211111111111111111", "positions_angstrom": [[1.98, 3.914, 7.97], [7.871, 2.614, 8.088], [5.545, 5.747, 6.592], [5.564, 8.878, 10.634], [4.013, 0.08, 6.012], [1.288, 1.389, 12.132], [3.865, 5.393, 10.512], [0.53, 5.838, 11.456], [9.98, 6.447, 5.21], [8.487, 4.123, 12.283], [4.756, 4.007, 8.36], [6.158, 1.209, 11.84], [0.583, 4.335, 8.7], [7.729, 9.434, 9.444], [4.203, 9.029, 11.492], [0.914, 9.46, 8.95], [7.845, 2.907, 6.473], [0.533, 5.057, 12.87], [2.178, 10.376, 9.558], [8.814, 4.104, 5.952], [8.344, 1.584, 5.638], [6.611, 7.559, 8.269], [1.002, 4.284, 5.556], [5.262, 9.753, 6.628], [1.362, 9.98, 6.436], [8.335, 0.04, 6.16], [10.143, 5.045, 6.051], [8.912, 2.577, 12.103], [5.351, 8.254, 6.005], [5.235, 2.642, 14.594], [10.488, 2.321, 12.006], [2.798, 0.661, 8.264], [9.529, 6.413, 11.267], [6.932, 0.691, 13.234], [2.333, 2.457, 12.875], [9.176, 7.733, 5.849], [5.084, 4.227, 6.79], [10.095, 8.07, 7.145], [2.203, 3.553, 6.382], [0.196, 9.522, 7.501], [6.27, 3.27, 6.222], [4.989, 9.603, 8.215], [5.328, 2.562, 11.621], [9.394, 0.018, 7.415], [8.437, 2.147, 10.579], [4.614, 4.065, 9.961], [2.123, 1.965, 6.077], [3.26, 6.21, 11.815], [8.338, 1.552, 13.166], [6.064, 3.734, 10.699], [6.756, 10.362, 6.499], [8.835, 9.25, 5.231], [4.068, 7.556, 12.173], [4.081, 10.14, 12.636], [10.26, 2.956, 8.872], [2.582, 0.539, 6.664], [6.294, 7.138, 6.722], [3.08, 9.33, 10.337], [7.734, 7.048, 6.041], [3.083, 5.261, 13.102], [8.451, 4.682, 9.715], [8.167, 5.357, 11.234], [6.949, 6.291, 11.293], [1.779, 6.843, 11.42], [1.528, 0.947, 10.579], [10.331, 5.324, 7.653], [3.996, 2.658, 10.624], [0.83, 4.901, 10.158], [8.7, 3.135, 9.338], [5.017, 3.16, 13.076], [3.7, 4.014, 5.974], [6.248, 8.954, 9.17], [0.288, 3.183, 14.593], [2.205, 7.805, 22.262], [5.703, 1.122, 23.789], [0.455, 1.435, 21.963], [5.702, 3.929, 23.727], [3.841, 1.945, 15.111], [9.206, 2.555, 22.257], [4.054, 3.995, 19.68], [1.731, 7.924, 20.127], [2.203, 1.122, 23.784], [4.645, 6.971, 18.618], [3.092, 5.753, 19.232], [5.707, 9.182, 23.736], [5.706, 7.806, 22.266], [5.512, 6.37, 16.933], [2.314, 2.935, 20.115], [3.956, 10.471, 23.361], [10.771, 5.297, 19.024], [0.457, 10.473, 23.359], [2.061, 10.647, 20.062], [3.955, 1.436, 21.969], [9.206, 6.37, 23.787], [5.7, 6.368, 23.789], [7.459, 9.214, 21.784], [2.646, 2.29, 16.913], [0.455, 6.688, 21.967], [6.151, 4.394, 17.343], [7.257, 2.714, 17.862], [2.204, 6.369, 23.782], [3.955, 6.689, 21.967], [2.201, 3.929, 23.722], [7.454, 6.69, 21.974], [5.726, 3.865, 15.46], [3.948, 3.959, 21.772], [0.452, 5.218, 23.352], [5.641, 5.137, 19.191], [0.455, 9.209, 21.781], [9.327, 8.118, 20.143], [1.377, 6.871, 18.528], [3.951, 5.219, 23.353], [5.704, 2.554, 22.26], [8.885, 10.597, 19.383], [0.936, 9.01, 17.956], [7.456, 10.472, 23.365], [5.486, 2.432, 20.141], [2.204, 2.554, 22.253], [7.551, 8.948, 19.629], [2.208, 9.18, 23.731], [9.204, 3.93, 23.726], [0.45, 3.96, 21.768], [3.008, 10.708, 14.29], [2.762, 9.464, 17.181], [0.351, 9.641, 19.777], [6.228, 10.546, 19.543], [7.453, 3.963, 21.774], [7.455, 1.44, 21.976], [9.207, 9.181, 23.739], [8.164, 7.263, 15.075], [4.147, 3.473, 17.702], [7.453, 5.22, 23.358], [7.441, 1.714, 19.515], [4.047, 10.668, 19.858], [7.748, 8.125, 17.726], [9.21, 1.123, 23.786], [0.444, 3.495, 19.561], [0.901, 2.766, 17.725], [10.317, 6.894, 16.87], [7.099, 9.662, 13.413], [3.705, 9.238, 15.374], [3.964, 9.212, 21.779], [5.918, 7.773, 20.06], [9.206, 7.808, 22.267], [9.196, 2.655, 20.108], [6.144, 8.669, 15.168], [8.085, 5.157, 16.996], [9.325, 3.049, 16.508], [1.668, 3.928, 13.883], [2.897, 7.354, 17.243], [3.532, 0.853, 17.999], [9.37, 0.196, 9.946], [4.098, 9.03, 18.697], [8.572, 6.874, 16.688], [3.804, 6.166, 15.348], [1.916, 0.55, 16.004], [1.321, 0.134, 13.114], [6.205, 1.348, 14.543], [8.712, 7.189, 9.116], [2.461, 4.213, 15.43], [7.525, 8.243, 11.929]]}, "run_times": ["melt and quench of 2 cells with the learned potential PET-MAD, 64 runs (161 atoms): 1,928 to 7,036 s each on 4 vCPUs (AMD EPYC, Intel Xeon).", "r²SCAN relaxation, 127 runs (161 atoms): 103 to 718 s each on 16 vCPUs (AMD EPYC, Intel Xeon).", "HSE06 single point, 4 runs (161 atoms): 745 to 790 s each on 16 vCPUs (AMD EPYC, Intel Xeon)."]}